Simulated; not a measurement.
{"formula": "MnRh2Zn", "space_group": "P4/mmm", "property": "orbital make-up of the electronic states", "method": {"name": "r²SCAN, with Löwdin's projections of the states", "program": "our DFT code", "known_error": "In our tests on 61 crystals, our DFT code and VASP agreed within 0.05 eV on a centre and 1 point on a share nine times in ten, but another choice of orbitals often changes a share by 10 to 60% of itself, and typically moves a centre by 0.1 eV, or by 0.3 for an early metal's d and 0.7 for a metal's p."}, "notes": ["Our DFT code projects the states on free atoms' orbitals, made orthogonal by Löwdin's method, and our own script averages over energy, so counts and shares are approximate.", "A shell's centre is the mean energy of the middle 80% of its filled states, over all its element's atoms, and its marks are the means around their 10% and 90% points. Its count includes its share of the bonds, so a formally empty shell has one too.", "In our tests against measurement (in arXiv:1505.05245 and arXiv:2007.11150), r²SCAN put the d states of Zn and Cd 1.6 to 3.2 eV too high.", "Energies are from the Fermi level, and states are counted down to −12 eV, or −17 for Zn 3d. A shell may have gaps between its marks, so its centre is a mean and needn't be a level. Weight in a distant band can pull a mark far out, and the centre too.", "Densities of states are of both spins, and are converged to about 5%, except beside narrow peaks and in dips. Those at the Fermi level are averaged over about 0.1 eV, so beside a steep edge they take in its tail.", "The rest of the states lies in shells that aren't named, such as most elements' outer s, or in no orbital, as between the atoms. Most metals' empty p shells aren't projected on, so their neighbours' counts and shares take in part of that weight.", "The remaining notes are on the crystal's structure and ground state.", "r²SCAN can give a metal moments that are too large, or that the real one lacks, and can choose the wrong order."], "structure": {"cell": {"a": 3.008, "c": 5.988}, "sites": [["Mn", "1a", 0, 0, 0], ["Rh", "2h", 0.5, 0.5, 0.2521], ["Zn", "1b", 0, 0, 0.5]], "relaxed_in": "r²SCAN", "starting_structure": "a calculated one from the Open Quantum Materials Database"}, "values": {"filled_shells": {"Mn 3d": {"electrons_per_atom": 5.5, "centre_eV": -2.75, "lower_mark_eV": -4.5, "upper_mark_eV": -0.8}, "Rh 4d": {"electrons_per_atom": 8.6, "centre_eV": -2.39, "lower_mark_eV": -4.7, "upper_mark_eV": -0.7}, "Zn 3d": {"electrons_per_atom": 10.0, "centre_eV": -6.9, "lower_mark_eV": -7.2, "upper_mark_eV": -5.9}}, "states_at_the_fermi_level_per_eV_per_atom": 0.64, "mean_states_per_eV_per_atom_in_ranges_from_the_fermi_level": {"−1.5 to 0 eV": 1.23, "−0.3 to 0 eV": 0.67, "0 to 0.3 eV": 0.56, "0 to 1.5 eV": 0.36}, "shares_at_the_fermi_level_percent": {"Rh 4d": 67, "Mn 3d": 18, "Zn 3d": 1, "the rest": 15}, "states_at_the_fermi_level_per_eV_per_atom_of_its_element": {"Mn 3d": 0.46, "Rh 4d": 0.86, "Zn 3d": 0.02}}, "ground_state": {"method": "r²SCAN", "program": "our DFT code", "energy_above_hull_meV_per_atom": 6, "magnetic_order": "antiferromagnetic"}, "notes_on_the_results": {"notes": ["Within 1.5 eV of the Fermi level the density of states, per eV and atom and averaged over about 0.1 eV, is highest (2.12) at −1.35 eV. Within 1.5 eV of the Fermi level it is lowest (0.21) at +1.00 eV.", "The remaining notes are on the crystal's structure and ground state.", "The crystal lies 6 meV per atom above another structure of this formula, one from the Materials Project in space group Fm-3m."]}, "run_times": {"this_property": ["Our DFT code, r²SCAN single point with density of states (16 atoms, 200 k-points, 1,600-point k-mesh for the density of states, spin-polarised): 2.2 min on 16 vCPUs (Intel Xeon)."]}}